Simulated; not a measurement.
{"formula": "SrGeBi", "space_group": "Cmcm", "property": "plasma frequency and Fermi velocity", "method": {"name": "r²SCAN+rVV10", "program": "The DFT code and BoltzTraP2 26.3.1", "known_error": "In our tests on 28 metals, its plasma frequencies missed the measured ones by 13% in the median and were mostly too high, most of all in the magnets Fe and FeSn, at 1.7 and 2.6 times the measured."}, "notes": ["BoltzTraP2 interpolated the bands from 528 irreducible k-points. The sums over the Fermi surface are at 300 K, without spin–orbit coupling. The plasma frequency is Drude's, unscreened. All electrons are taken to have one mean free path λ, which isn't calculated. Correlations that make electrons heavier are left out."], "structure": {"cell": {"a": 4.5, "b": 19.058, "c": 4.155}, "sites": [["Sr", "4c", 0, 0.0966, 0.25], ["Ge", "4c", 0, 0.4609, 0.25], ["Bi", "4c", 0, 0.2806, 0.25]], "relaxed_in": "r²SCAN+rVV10", "starting_structure": "a calculated one from the Alexandria database"}, "values": {"plasma_frequency_eV": 3.73, "rms_fermi_velocity_1e5_m_per_s": 6.39, "resistivity_times_mean_free_path_1e-16_ohm_m2": 24.1, "lowest_plasma_frequency_eV": 2.69, "highest_plasma_frequency_eV": 4.49, "resistivity_times_mean_free_path_along_best_axis_1e-16_ohm_m2": 16.7, "resistivity_times_mean_free_path_along_worst_axis_1e-16_ohm_m2": 41.7}, "ground_state": {"method": "r²SCAN+rVV10", "program": "dft", "energy_above_hull_meV_per_atom": 144, "magnetic_order": "none"}, "notes_on_the_results": {"notes": ["The plasma frequency is 4.49 eV along c, 3.80 along a and 2.69 along b, with a root mean square of 3.73. On their own k-mesh, these sums have 0.39 states per eV and atom at the Fermi level.", "The resistivity times λ is 16.7 × 10⁻¹⁶ Ω m² along c, 24.6 along a and 41.7 along b, with a harmonic mean of 24.1."]}, "run_times": {"this_property": ["r²SCAN+rVV10 single point with band energies (6 atoms, 270 k-points, bands at 85 k-points): 15 s on 4 vCPUs (Intel Xeon).", "r²SCAN+rVV10 single point with band energies, 4 runs (6 atoms, 270 k-points): from 7 s (bands at 216 k-points) to 20 s (bands at 320 k-points) on 16 vCPUs (Intel Xeon), summing to 54 s.", "BoltzTraP2, band interpolation and Boltzmann transport, 3 runs (6 atoms): from 4 s (4 bands, 85 irreducible k-points) to 6 s (5 bands, 528 irreducible k-points) on 4 vCPUs (AMD EPYC), summing to 16 s.", "Together these used 16 vCPU-minutes."]}}